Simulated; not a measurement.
{"formula": "ScZrN2", "space_group": "P4/mmm", "property": "surface energy and work function", "of": {"face": "(1 1 0)", "termination": "ScZrN2, with ScZrN2 at 2.27 Å beneath it as cut"}, "method": {"name": "r²SCAN on a slab", "program": "dft", "known_error": "In our r²SCAN tests, work functions were 0.2 eV too low on average and up to 0.7 (37 faces of 16 crystals), and five elements' mean surface energies within 21% of measurement; compounds' are untested."}, "notes": ["The surface stress is rough: in our test on one face of a metal, it went from 0.8 to 1.9 N/m with the mesh and the thickness.", "The slab is bare and stoichiometric. A learned potential (PET-OMat) chose its cut and starting positions, from which r²SCAN relaxed it. A reconstruction may have been missed, and no other thickness was tried."], "structure": {"cell": {"a": 3.213, "c": 4.532}, "sites": [["Sc", "1a", 0, 0, 0], ["Zr", "1d", 0.5, 0.5, 0.5], ["N", "1b", 0, 0, 0.5], ["N", "1c", 0.5, 0.5, 0]], "relaxed_in": "r²SCAN", "starting_structure": "a calculated one, made by putting other elements into a structure from the Materials Project or the Crystallography Open Database and relaxing it with the learned potential PET-OMat", "slab": {"atoms": 28, "thickness_A": 15.9, "surface_cell": {"a": 4.53, "b": 4.54, "gamma": 90.0}}}, "values": {"surface_energy_J_per_m2": 1.5, "work_function_eV": 2.04, "tensile_surface_stress_averaged_over_directions_N_per_m": 3.1, "outer_atoms_move_out_from_slab_middle_A": {"Zr": -0.11, "N": -0.01, "Sc": -0.08}}, "ground_state": {"method": "r²SCAN", "program": "dft", "energy_above_hull_meV_per_atom": 0, "magnetic_order": "none"}, "notes_on_the_results": {"notes": ["The cut breaks 19.4 Sc–Zr (3.21 Å), 9.7 Sc–N (2.27 Å), 9.7 Sc–Sc (3.21 Å), 9.7 Zr–N (2.27 Å) and 9.7 Zr–Zr (3.21 Å) bonds per nm², for the two new faces together."]}, "run_times": {"this_property": ["The learned potential PET-OMat, first guess at the structure, which DFT may not use (4 atoms): 7 s on 4 vCPUs (Intel Xeon).", "The learned potential PET-OMat, screening and relaxations of candidate slabs, 3 runs (at most 112 atoms): from 20 s (1 face) to 94 s (13 faces) on 16 vCPUs (Intel Xeon), summing to 2.3 min.", "r²SCAN relaxation in a fixed cell (28 atoms, 64 k-points, cell with vacuum, 6 steps): 4 s on one H100 GPU.", "r²SCAN relaxation in a fixed cell (12 atoms, 144 k-points, cell with vacuum, 5 steps): 33 s on 4 vCPUs (Intel Xeon Platinum 8488C).", "r²SCAN single point, 5 runs: from 7 s (4 atoms, 4,335 k-points) to 66 s (28 atoms, 144 k-points, cell with vacuum) on 4 vCPUs (Intel Xeon), summing to 2.3 min.", "r²SCAN relaxation in a fixed cell (40 atoms, 48 k-points, cell with vacuum, 6 steps): 39 s on 16 vCPUs (Intel Xeon).", "r²SCAN single point (40 atoms, 108 k-points, cell with vacuum): 56 s on 16 vCPUs (Intel Xeon).", "Together these used 74 vCPU-minutes and 4 s of an H100.", "These runs were for 3 cuts of its faces together."]}}